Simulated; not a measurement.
{"formula": "SrAg4Ge2", "space_group": "Cmmm", "property": "electric field gradients and quadrupole couplings", "method": {"name": "r²SCAN", "program": "dft", "known_error": "In our tests on 74 crystals, 83 quadrupole couplings of various elements lay typically 10% from the measured ones, and within 25% four times in five, though small ones can be far off."}, "notes": ["The gradients are for atoms at rest. Vzz is the tensor's principal value of largest size. A coupling is the size of eQVzz/h, for the isotope's tabulated quadrupole moment Q (Stone, IAEA, INDC(NDS)-0833, 2021). A site's number counts its element's sites in the structure's order."], "caution": "Some of these results are doubtful; see the notes after them.", "structure": {"cell": {"a": 4.442, "b": 14.436, "c": 4.447}, "sites": [["Sr", "2a", 0, 0, 0], ["Ag", "4i", 0, 0.3147, 0], ["Ag", "4j", 0, 0.1848, 0.5], ["Ge", "4j", 0, 0.4139, 0.5]], "relaxed_in": "r²SCAN", "starting_structure": "a calculated one from the Alexandria database"}, "values": {"sites": {"Sr": {"Vzz_1e21_V_per_m2": 1.15, "asymmetry": 0.26, "isotope": "87Sr", "quadrupole_coupling_size_MHz": 8.46, "highest_NQR_line_MHz": 1.4}, "Ag1": {"Vzz_1e21_V_per_m2": 3.15, "asymmetry": 0.92}, "Ag2": {"Vzz_1e21_V_per_m2": -3.52, "asymmetry": 0.48}, "Ge": {"Vzz_1e21_V_per_m2": 7.83, "asymmetry": 0.04, "Vzz_axis": "along b (towards a neighbouring Ge)", "isotope": "73Ge", "quadrupole_coupling_size_MHz": 37.1, "highest_NQR_line_MHz": 6.19}}}, "ground_state": {"method": "r²SCAN", "program": "dft", "energy_above_hull_meV_per_atom": 35, "magnetic_order": "none"}, "notes_on_the_results": {"notes": ["By Löwdin's projections, Ge's p orbital along the axis of Vzz holds 0.92 electrons, and the two across it 1.14 each on average. These counts move charge from anions to cations, so they compare only between sites with like neighbours, and to about 0.03 electron. In our tests such counts followed large changes of a gradient, but not always those of about 10%.", "At Sr, Ag1 and Ag2, a coarser mesh of k-points may change the gradient by up to a quarter, or by 0.04 × 10²¹ V/m² where it is small.", "Where the asymmetry is near 1, Vzz's sign and axis say little."]}, "run_times": {"this_property": ["r²SCAN single point with electric field gradients, 2 runs (7 atoms): 13 s (1,350 k-points) and 17 s (3,000 k-points) on 16 vCPUs (AMD EPYC).", "r²SCAN single point (7 atoms, 648 k-points): 34 s on 16 vCPUs (AMD EPYC).", "Together these used 17 vCPU-minutes."]}}